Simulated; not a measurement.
{"formula": "Fe3CoPt12", "space_group": "P4/mmm", "property": "magnetic ground state among collinear orders", "method": {"name": "r²SCAN", "program": "dft", "known_error": "On metals of V to Ni other than oxides and halides in our tests, it told rightly whether a magnet has a net moment or is an antiferromagnet in 82 of 96, made strong magnets' net moments 14% too large on average, and gave moments to 13 of 22 that have no magnetic order. Its competing phases and elements may have used any of our builds. Put on one zero, their energies agreed within 0.13 meV per atom in nine of ten, but about one magnetic run in fifty ended in another state."}, "notes": ["The moments are spins alone, and a site's is that within a sphere whose radius is about 0.4 of its atom's shortest bond.", "A label such as Fe1 counts that element's sites, in the structure's order.", "The values with spin–orbit coupling rest on a further run, with no atom moved and the spins started along c. All the others leave it out.", "Plain r²SCAN's moments in the antiferromagnetic metals that we tested were about right where the measured ones are large, but 1 to 2 μB too high where those are about 2 μB or less. Plain r²SCAN also gives moments, small or large, to many metals that have no magnetic order."], "caution": "Some of these results are doubtful; see the notes after them.", "values": {"magnetic_order": "antiferromagnetic", "kind_of_order_is_decided_in_this_method": true, "net_moment_μB_per_formula_unit": 0.0, "site_moments_μB": {"Fe1": [3.61, -3.61], "Fe2": [3.59, -3.59], "Co": [2.37, -2.37], "Pt4": [0.14, -0.14, 0.0], "Pt5": [0.14, -0.14, 0.0]}, "with_spin_orbit": {"sizes_of_spin_moments_μB": {"Fe": 3.58, "Co": 2.34}}, "without_it_on_the_same_k_points": {"sizes_of_spin_moments_μB": {"Fe": 3.6, "Co": 2.37}}, "list_of_orders": [{"order": "the ground state's order (spins opposed in none of the Co–Fe2 pairs at 3.84 Å, half of the Fe1–Fe1 pairs at 3.89 Å and none of the Fe1–Fe2 pairs at 3.91 Å)", "energy_meV_per_magnetic_atom": -27}, {"order": "spins opposed in none of the Co–Fe2 pairs at 3.84 Å, half of the Fe1–Fe1 pairs at 3.89 Å and all of the Fe1–Fe2 pairs at 3.91 Å", "energy_meV_per_magnetic_atom": -25}, {"order": "spins opposed in all of the Co–Fe2 pairs at 3.84 Å, half of the Fe1–Fe1 pairs at 3.89 Å and none of the Fe1–Fe2 pairs at 3.91 Å", "energy_meV_per_magnetic_atom": -19.4}, {"order": "parallel spins", "energy_meV_per_magnetic_atom": 0}, {"order": "Co opposed to Fe (spins opposed in all of the Co–Fe2 pairs at 3.84 Å, none of the Fe1–Fe1 pairs at 3.89 Å and none of the Fe1–Fe2 pairs at 3.91 Å)", "energy_meV_per_magnetic_atom": 18.9}]}, "structure": {"cell": {"a": 3.875, "c": 15.562}, "sites": [["Fe", "1a", 0, 0, 0], ["Fe", "2g", 0, 0, 0.2525], ["Co", "1b", 0, 0, 0.5], ["Pt", "1c", 0.5, 0.5, 0], ["Pt", "1d", 0.5, 0.5, 0.5], ["Pt", "2h", 0.5, 0.5, 0.25], ["Pt", "4i", 0, 0.5, 0.1252], ["Pt", "4i", 0, 0.5, 0.375]], "relaxed_in": "r²SCAN", "starting_structure": "a calculated one from the Alexandria database"}, "ground_state": {"method": "r²SCAN", "program": "dft", "energy_above_hull_meV_per_atom": 0}, "notes_on_the_results": {"notes": ["By their coarse meshes of k-points, the list's energies can be several meV off.", "Spins are parallel out to 3.85 Å, and opposed in half of the Co–Co pairs at 3.87 Å and in half of the Fe1–Fe1 pairs at 3.87 Å. The spins form alternating (100) layers, 3.9 Å apart.", "This is the lowest state found from 15 collinear starts. The list's distances and energies, per Fe or Co atom, are from rougher runs with fewer k-points, on the structure relaxed from parallel spins. With the two compared states relaxed and with the full k-points, this state lies 23 meV per Fe or Co atom below parallel spins. The list leaves out further states, from −18.3 up.", "In its magnetic order, a distortion strains the crystal by up to 0.5% and shifts atoms by up to 0.01 Å, which is averaged out in the structure that is given."]}}